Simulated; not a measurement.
{"formula": "Ni5RhPt6", "space_group": "Immm", "property": "relaxed structure and formation energy", "method": {"name": "r²SCAN", "program": "dft", "known_error": "On magnetic metals in our tests, it missed measured formation enthalpies by 0.08 eV per atom and volumes by 2% on average. Its competing phases and elements may have used any of our builds. Put on one zero, their energies agreed within 0.13 meV per atom in nine of ten, but about one magnetic run in fifty ended in another state."}, "notes": ["A learned potential took the relaxation's first steps, and DFT finished it. No distortion of lower symmetry was looked for, except any that an order of spins or orbitals brings, so the crystal may be unstable against one.", "The values with spin–orbit coupling rest on a further run, with no atom moved and the spins started along c. All the others leave it out.", "The hull is built from a list of measured and predicted phases of these elements, in the same method. Most of those were relaxed by a learned potential and then loosely by DFT, which in a few left the potential's cell as it was.", "In our tests the cohesive energies of 22 transition metals missed by 0.4 eV per atom on average, and a compound carries its elements' errors in proportion.", "The states at the Fermi level are averaged over about 0.1 eV.", "A label such as Ni1 counts that element's sites, in the structure's order.", "The formation energy is relative to ferromagnetic fcc Ni, fcc Rh and fcc Pt.", "Our list of phases has no other structure of this formula, so none was compared.", "The magnetic orders were compared without spin–orbit coupling, which is strong on Rh, and can change which is lowest.", "r²SCAN can give a metal moments that are too large, or that the real one lacks, and can choose the wrong order."], "structure": {"cell": {"a": 3.828, "b": 7.315, "c": 11.48}, "sites": [["Ni", "2a", 0, 0, 0], ["Ni", "4i", 0, 0, 0.3385], ["Ni", "4j", 0.5, 0, 0.1711], ["Rh", "2d", 0.5, 0, 0.5], ["Pt", "4h", 0, 0.2624, 0.5], ["Pt", "8l", 0, 0.2428, 0.168]], "relaxed_in": "r²SCAN", "before_relaxation": {"source": "a calculated one from the Alexandria database", "space_group": "Immm", "cell": {"a": 3.85, "b": 7.419, "c": 11.541}, "sites": [["Ni", "2a", 0, 0, 0], ["Ni", "4i", 0, 0, 0.3364], ["Ni", "4j", 0.5, 0, 0.1702], ["Rh", "2d", 0.5, 0, 0.5], ["Pt", "4h", 0, 0.2599, 0.5], ["Pt", "8l", 0, 0.2439, 0.168]]}}, "values": {"formation_energy_eV_per_atom": -0.111, "energy_above_hull_meV_per_atom": 8, "cohesive_energy_eV_per_atom": 5.34, "band_gap_eV": 0.0, "states_at_fermi_level_per_eV_per_atom": 0.87, "unenhanced_sommerfeld_coefficient_mJ_per_K2_per_mol_of_atoms": 2.04, "density_g_per_cm3": 16.19, "volume_Å3_per_atom": 13.4, "magnetic_order": "ferromagnetic", "kind_of_order_is_decided_in_this_method": true, "net_moment_μB_per_formula_unit": 7.64, "formation_energy_with_spin_orbit_eV_per_atom": -0.104, "band_gap_with_spin_orbit_eV": 0.0, "states_at_fermi_level_with_spin_orbit_per_eV_per_atom": 0.92, "dimensions_of_bonding": 3, "is_polar": false, "nearest_neighbours_Å": {"Ni–Pt": 2.59, "Ni–Rh": 2.67}, "neighbours": {"Ni1": "8 Pt (4 at 2.59 and 4 at 2.62 Å) and 4 Ni at 2.74 Å [cuboctahedron]", "Ni2": "8 Pt (2 at 2.64, 2 at 2.67 and 4 at 2.68 Å), 2 Rh at 2.67 Å and 2 Ni at 2.71 Å [cuboctahedron]", "Ni3": "8 Pt (4 at 2.61, 2 at 2.62 and 2 at 2.64 Å) and 4 Ni (2 at 2.71 and 2 at 2.74 Å) [cuboctahedron]", "Rh": "4 Ni at 2.67 Å and 8 Pt (4 at 2.69 and 4 at 2.71 Å) [cuboctahedron]", "Pt1": "6 Ni (2 at 2.59, 2 at 2.62 and 2 at 2.67 Å), 2 Rh at 2.71 Å and 4 Pt at 2.72 Å [cuboctahedron]", "Pt2": "7 Ni at 2.61 to 2.68 Å, 4 Pt (2 at 2.69 and 2 at 2.72 Å) and 1 Rh at 2.69 Å [cuboctahedron]"}, "shortest_distances_of_other_pairs_Å": {"Rh–Rh": 3.83}, "lowest_mixture_of_other_formulas": [{"formula": "NiPt", "space_group": "P4/mmm", "share_of_atoms": 0.667, "formation_energy_eV_per_atom": -0.132, "structure_is_from": "the Materials Project"}, {"formula": "NiPt2", "space_group": "I4/mmm", "share_of_atoms": 0.25, "formation_energy_eV_per_atom": -0.125, "structure_is_from": "Alexandria"}, {"formula": "Rh", "share_of_atoms": 0.083}], "energy_above_that_mixture_meV_per_atom": 8}, "run_times": {"relaxation_and_ground_state": ["The learned potential PET-OMat, first guess at the structure, which DFT may not use (12 atoms): 10 s on 4 vCPUs (AMD EPYC).", "r²SCAN single point, 2 runs (12 atoms): 16 s (300 k-points, light settings) and 24 s (72 k-points, spin-polarised) on 4 vCPUs (AMD EPYC).", "r²SCAN single point, 51 runs (spin-polarised): from 6 s (12 atoms, 300 k-points, light settings) to 70 s (24 atoms, 150 k-points, light settings) on 16 vCPUs (AMD EPYC), summing to 14 min.", "r²SCAN relaxation, 4 runs (12 atoms, spin-polarised): from 17 s (288 k-points, 2 steps) to 28 s (540 k-points, 4 steps) on 16 vCPUs (AMD EPYC), summing to 92 s.", "r²SCAN single point with band energies (12 atoms, 540 k-points, bands at 233 k-points, spin-polarised): 39 s on 16 vCPUs (AMD EPYC).", "r²SCAN single point with density of states (12 atoms, 135 k-points, 1,080-point k-mesh for the density of states, spin-polarised): 26 s on 16 vCPUs (AMD EPYC).", "r²SCAN+SOC single point with density of states (12 atoms, 135 k-points, 1,080-point k-mesh for the density of states): 43 s on 16 vCPUs (AMD EPYC).", "Together these used 4.7 vCPU-hours."]}}